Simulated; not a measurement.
{"formula": "Ag3AuSe2", "space_group": "R32", "property": "infrared spectrum", "method": {"name": "r²SCAN, from the harmonic vibrations at Γ and the Born charges", "program": "dft", "known_error": "In our tests of r²SCAN on 200 measured infrared and Raman lines of 41 crystals, half of the frequencies were within 1.6% and nine in ten within 7%, soft ones worst, but no intensity was compared with a measurement."}, "notes": ["By symmetry, the optical modes are 2A1, seen in Raman spectra alone; 3A2, seen in infrared spectra alone; and 5E, seen in both Raman and infrared spectra.", "Only a few kinds of bond are examined in naming a mode's motion, so it may also stretch others.", "The lines are at their harmonic, transverse frequencies. Stability away from Γ wasn't calculated. Intensities are areas, averaged over directions and for a mole of the formula as it's written. A relative one has the largest as 100, and is null where symmetry forbids the line. Brackets give the direction of the field that is absorbed. Only the main shares of the kinetic energy are given.", "The values leave out spin–orbit coupling.", "The remaining notes are on the crystal's structure and ground state.", "r²SCAN puts Cu's and Ag's filled d levels too high, so such a compound's gap is typically 0.6 to 1.1 eV too narrow, and can close."], "caution": "Some of these results are doubtful; see the notes after them.", "values": {"infrared_active_lines": 8, "strongest_line_cm-1": null}, "structure": {"cell": {"a": 7.378, "c": 8.516}, "sites": [["Ag", "9d", 0.7017, 0, 0], ["Au", "3b", 0, 0, 0.5], ["Se", "6c", 0, 0, 0.2092]], "relaxed_in": "r²SCAN", "starting_structure": "a calculated one from the Alexandria database"}, "ground_state": {"method": "r²SCAN", "program": "dft", "energy_above_hull_meV_per_atom": 34, "magnetic_order": "none"}, "notes_on_the_results": {"notes": ["In r²SCAN the gap is only 0.18 eV, under the 0.3 eV that we ask of an infrared spectrum. So the spectrum's numbers are only as calculated, and none but the number of lines counts as a value.", "The Born charges, as means over directions and each element's atoms, are 1.38 for Ag, 0.56 for Au and −2.35 for Se. A line's dipole needn't follow from the mean Born charges, since their principal values run from 0.92 to 1.66 for Ag, from −0.20 to 2.06 for Au and from −3.08 to −1.98 for Se.", "The remaining notes are on the crystal's structure and ground state.", "The crystal lies 34 meV per atom above another structure of this formula, a measured one (COD 9004898) in space group I4_132."]}, "run_times": {"this_property": ["r²SCAN DFPT Γ-point phonons, permittivity and Born charges with their ground state (6 atoms, 275 k-points, further k-points of its own for the field's response): 2.9 min on 16 vCPUs (Intel Xeon)."]}}